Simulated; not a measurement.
{"formula": "Nb2Pt9Cu", "space_group": "P4/mmm", "property": "plasma frequency and Fermi velocity", "method": {"name": "r²SCAN", "program": "The DFT code and BoltzTraP2 26.3.1", "known_error": "In our tests on 28 metals, its plasma frequencies missed the measured ones by 13% in the median and were mostly too high, most of all in the magnets Fe and FeSn, at 1.7 and 2.6 times the measured."}, "notes": ["BoltzTraP2 interpolated the bands from 1800 irreducible k-points. The sums over the Fermi surface are at 300 K, without spin–orbit coupling. The plasma frequency is Drude's, unscreened. All electrons are taken to have one mean free path λ, which isn't calculated. Correlations that make electrons heavier are left out."], "values": {"plasma_frequency_eV": 2.77, "rms_fermi_velocity_1e5_m_per_s": 3.24, "resistivity_times_mean_free_path_1e-16_ohm_m2": 24.0, "lowest_plasma_frequency_eV": 2.62, "highest_plasma_frequency_eV": 2.84, "resistivity_times_mean_free_path_along_best_axis_1e-16_ohm_m2": 23.4, "resistivity_times_mean_free_path_along_worst_axis_1e-16_ohm_m2": 25.4}, "structure": {"cell": {"a": 3.958, "c": 11.692}, "sites": [["Nb", "2g", 0, 0, 0.3221], ["Pt", "1c", 0.5, 0.5, 0], ["Pt", "2e", 0, 0.5, 0.5], ["Pt", "2h", 0.5, 0.5, 0.3338], ["Pt", "4i", 0, 0.5, 0.1657], ["Cu", "1a", 0, 0, 0]], "relaxed_in": "r²SCAN", "starting_structure": "a calculated one from the Alexandria database"}, "ground_state": {"method": "r²SCAN", "program": "dft", "energy_above_hull_meV_per_atom": 11, "magnetic_order": "none"}, "notes_on_the_results": {"notes": ["The plasma frequency is 2.84 eV in the ab plane and 2.62 along c, with a root mean square of 2.77. On their own k-mesh, these sums have 0.42 states per eV and atom at the Fermi level.", "The resistivity times λ is 23.4 × 10⁻¹⁶ Ω m² in the ab plane and 25.4 along c, with a harmonic mean of 24.0."]}, "run_times": {"this_property": ["r²SCAN single point with band energies (12 atoms, 256 k-points, bands at 56 k-points): 30 s on 4 vCPUs (AMD EPYC).", "r²SCAN single point with band energies, 9 runs (12 atoms, 256 k-points): from 11 s (bands at 126 k-points) to 31 s (bands at 900 k-points) on 16 vCPUs (AMD EPYC), summing to 3.2 min.", "BoltzTraP2, band interpolation and Boltzmann transport, 5 runs (12 atoms): from 3 s (10 bands, 126 irreducible k-points) to 23 s (10 bands, 1,800 irreducible k-points) on 4 vCPUs (AMD EPYC), summing to 43 s.", "Together these used 56 vCPU-minutes."]}}